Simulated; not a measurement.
{"formula": "CuSbS", "space_group": "Pmn2_1", "property": "band gap", "method": {"name": "HSE06, without phonons or spin–orbit coupling, but for the values that name the coupling", "program": "dft", "known_error": "In our tests HSE06 closed several narrow gaps, of up to 0.3 eV, and an optical one of 0.75 eV. A zero can also be false where the real crystal has a lower symmetry."}, "notes": ["The calculation keeps the crystal's symmetry, so it could miss a gap that needs orbitals or charges to order, or atoms to pair."], "caution": "The crystal's structure or ground state is in some doubt; see the notes after the results.", "values": {"band_gap_eV": 0.0, "band_gap_with_spin_orbit_eV": 0.0}, "structure": {"cell": {"a": 3.663, "b": 5.183, "c": 6.215}, "sites": [["Cu", "2a", 0, 0.1975, 0], ["Sb", "2a", 0, 0.447, 0.3796], ["S", "2a", 0, 0.0665, 0.621]], "relaxed_in": "r²SCAN", "starting_structure": "a calculated one from the Alexandria database"}, "ground_state": {"method": "r²SCAN", "program": "dft", "energy_above_hull_meV_per_atom": 105, "band_gap_eV": 0.0, "band_gap_with_spin_orbit_eV": 0.0, "magnetic_order": "none"}, "notes_on_the_results": {"notes": ["When HSE06 is made self-consistent with spin–orbit coupling, there is still no gap.", "The remaining notes are on the crystal's structure and ground state.", "Another structure of this formula, one built by analogy in space group Pnma, lies 66 meV per atom below the crystal."]}, "run_times": {"this_property": ["HSE06 single point with band energies (6 atoms, 180 k-points, bands at 6 k-points): 35 s on 16 vCPUs (AMD EPYC).", "HSE06 single point (6 atoms, 180 k-points): 32 s on 16 vCPUs (AMD EPYC).", "r²SCAN+SOC single point with band energies (6 atoms, 224 k-points, with a search for the band edges over many further k-points): 17 s on 16 vCPUs (AMD EPYC).", "HSE06+SOC single point with band energies (6 atoms, 180 k-points, bands at 5 k-points): 3.6 min on 16 vCPUs (AMD EPYC).", "Together these used 80 vCPU-minutes."]}}